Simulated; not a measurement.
{"formula": "Sc4MnGa3", "space_group": "R-3m", "property": "magnetocrystalline anisotropy and orbital moments", "method": {"name": "r²SCAN with spin–orbit coupling, in the projected form, by second variation, summed by tetrahedra", "program": "dft", "known_error": "On 20 ferromagnetic metals in our tests, given their measured structures and orders, it had the measured easy direction for 16 and the anisotropy constant within a factor of two for 10, but another order can reverse its sign. r²SCAN has no unique form for spins that can tilt. On 60 random magnets with small cells, in the DFT code but with smearing, older PAW data and coarser k-meshes, the spin–orbit part in its multicollinear form, which we trust less, differed from the projected form's by a median of 21%, and had the other sign for 6. In the projected form, second variation came within 10% of self-consistent runs for 56 of the 58 of those that had both."}, "notes": ["The anisotropy is for 0 K, and includes the dipolar energy. We haven't tested the orbital moments against measurements.", "An element's sites are numbered as they come in the structure.", "The remaining notes are on the crystal's structure and ground state.", "r²SCAN can give a metal moments that are too large, or that the real one lacks, and can choose the wrong order."], "structure": {"cell": {"a": 4.728, "c": 23.409}, "sites": [["Sc", "6c", 0, 0, 0.1273], ["Sc", "6c", 0, 0, 0.3775], ["Mn", "3a", 0, 0, 0], ["Ga", "3b", 0, 0, 0.5], ["Ga", "6c", 0, 0, 0.2565]], "relaxed_in": "r²SCAN", "starting_structure": "a calculated one from the Alexandria database"}, "values": {"anisotropy_constant_MJ_per_m3": -0.093, "anisotropy_energy_meV_per_magnetic_atom": -0.088, "easy_plane_at_right_angles_to": "c", "direction_is_clear_of_the_k_point_error": true, "field_that_turns_it_out_of_the_plane_T": 1.0, "spin_magnetisation_T": 0.23, "orbital_moments_μB": {"spins along c": {"Sc1": -0.002, "Mn": 0.009}, "spins along a": {"Sc1": -0.003, "Mn": 0.016}}}, "ground_state": {"method": "r²SCAN", "program": "dft", "energy_above_hull_meV_per_atom": 78, "magnetic_order": "ferromagnetic"}, "notes_on_the_results": {"notes": ["Spin–orbit coupling is added to the collinear state by second variation. In r²SCAN the spin moments within atomic spheres are Sc1 −0.19, Sc2 −0.17, Mn 4.00 μB.", "The spins lie in the plane at right angles to c. Along c they cost 0.088 meV per magnetic atom more, so K = −0.093 MJ/m³, to within about 0.002 from the k-points and how they are summed.", "In meV per magnetic atom, the energy along a less that along c is made of −0.050 from spin–orbit coupling in second variation with smearing, −0.002 from removing the smearing and −0.036 from the dipolar fields between the atoms (without a sample's shape). Half the change in each element's spin–orbit energy is Sc +0.005, Mn −0.077, Ga +0.022. That splits what two elements cause together equally between them, and would add up to the first part if second order were exact.", "Orbital moments are means over a site's atoms, projected on orthogonalised (Löwdin) atomic orbitals, in second variation, and positive where parallel to the atom's spin.", "As a magnet it has no easy axis, and so no magnetic hardness.", "The dipolar part is summed over the spin density of the run without spin–orbit coupling. It leaves out each atom's field on itself, taking an atom to be all the points that lie nearest to it. With touching spheres as the atoms, it would be −0.037 meV per magnetic atom, in place of −0.036.", "In its projected form, r²SCAN sees the spin density only along the direction that is being tested, so a tilt of the spins away from that direction has no exchange field.", "The finest k-mesh has 2,048 points. The directions' energies are summed on it by tetrahedra, which have no smearing but converge more slowly with the k-mesh. The density, the spin and orbital moments and the elements' shares have a Gaussian smearing of 0.1 eV. The PAW data and the cutoff, of 528 eV, are the defaults of the DFT code."]}, "run_times": {"this_property": ["r²SCAN single point (8 atoms, 256 k-points, spin-polarised): 24 s on 4 vCPUs (Intel Xeon).", "NumPy and SciPy, dipolar sum over the spin density: 6 s on 4 vCPUs (Intel Xeon).", "r²SCAN single point with force-theorem magnetic anisotropy, continued from the converged state (8 atoms, 256 k-points, 2,048-point k-mesh for the non-self-consistent bands, spin-polarised): 2.8 min on 4 vCPUs (Intel Xeon).", "Together these used 13 vCPU-minutes."]}}